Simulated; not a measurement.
{"formula": "Pm2GeCl2", "space_group": "R-3m", "property": "band gap", "method": {"name": "HSE06, without phonons or spin–orbit coupling", "program": "our DFT code", "known_error": "In our tests on six semiconductors with 4f electrons in the core, HSE06's gap was narrower than the measured one, mostly an edge of absorption, by 0.35 eV on average and by up to 0.6."}, "notes": ["Real 4f levels can lie within the gap, and absorb light below it.", "Coordinates of k are in the reciprocal axes of the conventional cell.", "The remaining notes are on the crystal's structure and ground state.", "Pm is calculated as trivalent, with its 4f electrons held in the core, so their moment and levels are left out. Its PAW file is pslibrary's, regenerated with an added f projector that was set by agreement with VASP."], "values": {"band_gap_eV": 0.43, "gap_type": "indirect", "valence_top_at": "Γ", "conduction_bottom_at": "zone-boundary point k = (0, 0.5, 1)", "least_direct_gap_eV": 0.83, "least_direct_gap_at": "zone-boundary point k = (0, 0.5, 1)"}, "structure": {"cell": {"a": 4.186, "c": 27.853}, "sites": [["Pm", "6c", 0, 0, 0.3933], ["Ge", "3a", 0, 0, 0], ["Cl", "6c", 0, 0, 0.217]], "relaxed_in": "r²SCAN+rVV10", "starting_structure": "a calculated one from the Alexandria database"}, "ground_state": {"method": "r²SCAN+rVV10", "program": "our DFT code", "energy_above_hull_meV_per_atom": 5, "band_gap_eV": 0.23, "magnetic_order_without_4f_moments": "none"}, "notes_on_the_results": {"notes": ["The remaining notes are on the crystal's structure and ground state.", "The crystal lies 5 meV per atom above another structure of this formula, one from Alexandria in space group P-3m1.", "Going by its neighbours Nd and Sm, Pm is probably divalent in salts such as its diiodide, but is held trivalent here. So this crystal may really lie above a mixture that holds Pm²⁺."]}, "run_times": {"this_property": ["Our DFT code, HSE06 single point with band energies, 2 runs (5 atoms, 121 k-points): 30 s (bands at 3 k-points) and 1.9 min (bands at 6 k-points) on 16 vCPUs."]}}